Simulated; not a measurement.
{"formula": "W2RhIr9", "space_group": "P4/mmm", "property": "orbital make-up of the electronic states", "method": {"name": "r²SCAN, with Löwdin's projections of the states", "program": "our DFT code", "known_error": "In our tests on 61 crystals, our DFT code and VASP agreed within 0.05 eV on a centre and 1 point on a share nine times in ten, but another choice of orbitals often changes a share by 10 to 60% of itself, and typically moves a centre by 0.1 eV, or by 0.3 for an early metal's d and 0.7 for a metal's p."}, "notes": ["Our DFT code projects the states on free atoms' orbitals, made orthogonal by Löwdin's method, and our own script averages over energy, so counts and shares are approximate.", "A shell's centre is the mean energy of the middle 80% of its filled states, over all its element's atoms, and its marks are the means around their 10% and 90% points. Its count includes its share of the bonds, so a formally empty shell has one too.", "Energies are from the Fermi level, and states are counted down to −12 eV, or −17 for W 5d. A shell may have gaps between its marks, so its centre is a mean and needn't be a level. Weight in a distant band can pull a mark far out, and the centre too.", "Densities of states are of both spins, and are converged to about 5%, except beside narrow peaks and in dips. Those at the Fermi level are averaged over about 0.1 eV, so beside a steep edge they take in its tail.", "The rest of the states lies in shells that aren't named, such as most elements' outer s, or in no orbital, as between the atoms. Most metals' empty p shells aren't projected on, so their neighbours' counts and shares take in part of that weight.", "These states are calculated without spin–orbit coupling, which would split Ir 5d and W 5d."], "structure": {"cell": {"a": 3.866, "c": 11.54}, "sites": [["W", "2g", 0, 0, 0.3276], ["Rh", "1a", 0, 0, 0], ["Ir", "1c", 0.5, 0.5, 0], ["Ir", "2e", 0, 0.5, 0.5], ["Ir", "2h", 0.5, 0.5, 0.3342], ["Ir", "4i", 0, 0.5, 0.1696]], "relaxed_in": "r²SCAN", "starting_structure": "a calculated one from the Alexandria database"}, "values": {"filled_shells": {"W 5d": {"electrons_per_atom": 4.8, "centre_eV": -4.09, "lower_mark_eV": -7.1, "upper_mark_eV": -1.0}, "Rh 4d": {"electrons_per_atom": 8.2, "centre_eV": -2.89, "lower_mark_eV": -6.0, "upper_mark_eV": -0.4}, "Ir 5d": {"electrons_per_atom": 7.8, "centre_eV": -3.9, "lower_mark_eV": -6.7, "upper_mark_eV": -1.1}}, "states_at_the_fermi_level_per_eV_per_atom": 0.72, "mean_states_per_eV_per_atom_in_ranges_from_the_fermi_level": {"−1.5 to 0 eV": 0.81, "−0.3 to 0 eV": 0.73, "0 to 0.3 eV": 0.69, "0 to 1.5 eV": 0.84}, "shares_at_the_fermi_level_percent": {"Ir 5d": 62, "Rh 4d": 19, "W 5d": 12, "the rest": 7}, "states_at_the_fermi_level_per_eV_per_atom_of_its_element": {"W 5d": 0.53, "Rh 4d": 1.61, "Ir 5d": 0.6}}, "ground_state": {"method": "r²SCAN", "program": "our DFT code", "energy_above_hull_meV_per_atom": 24, "magnetic_order": "none"}, "notes_on_the_results": {"notes": ["Within 1.5 eV of the Fermi level the density of states, per eV and atom and averaged over about 0.1 eV, is highest (1.14) at +1.25 eV. Within 1.5 eV of the Fermi level it is lowest (0.64) at +0.40 eV."]}, "run_times": {"this_property": ["Our DFT code, r²SCAN single point with density of states (12 atoms, 243 k-points, 1,734-point k-mesh for the density of states): 29 s on 16 vCPUs (Intel Xeon)."]}}